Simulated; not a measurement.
{"formula": "CaAg3Al3", "space_group": "P2_1/m", "property": "Bader charges", "method": {"name": "r²SCAN, with Bader's analysis of the density", "program": "our DFT code", "known_error": "In our tests on over 100 crystals, our DFT code's and VASP's mean charges of an element differed by 0.01 e in the median, and by about 0.3 e at most, in perchlorates, where our DFT code's match a calculation with all the electrons."}, "notes": ["Sites are numbered by element in the order of the structure's list, and are given only where an element's atoms differ by 0.05 e or more.", "A Bader charge is not an oxidation state: in a salt it's usually smaller, and in an alloy it also counts how the atoms share the space.", "Our own script averages the atoms' charges, and gives any maximum of the density on a bond between two like atoms of a non-metal or metalloid to those atoms.", "Electrons between the atoms, as in an electride, count as an atom's unless the density has a maximum there."], "values": {"mean_charges_e": {"Ca": 1.37, "Ag": -0.95, "Al": 0.49}, "charges_of_unlike_sites_e": {"Ag1": -0.71, "Ag2": -0.74, "Ag3": -1.4, "Al1": 0.43, "Al2": 0.71, "Al3": 0.35}, "mean_basin_volumes_Å3": {"Ca": 13.7, "Ag": 24.0, "Al": 15.5}}, "structure": {"cell": {"a": 6.344, "b": 4.467, "c": 9.548, "beta": 102.49}, "sites": [["Ca", "2e", 0.1259, 0.25, 0.2743], ["Ag", "2e", 0.0829, 0.25, 0.5897], ["Ag", "2e", 0.6292, 0.25, 0.4544], ["Ag", "2e", 0.7908, 0.25, 0.9492], ["Al", "2e", 0.195, 0.25, 0.8933], ["Al", "2e", 0.4926, 0.25, 0.7009], ["Al", "2e", 0.5405, 0.25, 0.139]], "relaxed_in": "r²SCAN", "starting_structure": "a calculated one from the Alexandria database"}, "ground_state": {"method": "r²SCAN", "program": "our DFT code", "energy_above_hull_meV_per_atom": 85, "magnetic_order": "none"}, "run_times": {"this_property": ["Our DFT code, r²SCAN single point with Bader charges (14 atoms, 336 k-points): 27 s on 16 vCPUs (Intel Xeon)."]}}